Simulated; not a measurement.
{"property": "how strain changes a point defect's energies", "host": "rock-salt TiC", "formula": "TiC", "defect": "Si on a site of C", "symbol": "Si_C", "method": "Plane-wave PAW DFT, in a supercell of 128 sites with 6×6×6 k-points, Methfessel–Paxton smearing of 0.2 eV and the defect's own symmetry, at 0 K and without vibrations, dispersion or spin–orbit coupling. It started on that site and was rattled and relaxed, and no other site was searched. PBEsol relaxed the atoms to 0.005 eV/Å without strain, and to 0.01 at each strain of the series. r²SCAN and RPBE each moved the atoms again, without strain. Each method has its own lattice and elastic constants, and its cutoff's middle is 390 eV in PBEsol, 450 eV in r²SCAN and 390 eV in RPBE. Each relaxed cell was searched for lower electronic states of that symmetry. A strained one starts from the unstrained structure and magnetic order, so another form may come lower under strain. Dipoles come from the stress less the perfect supercell's, averaged over the defect's own symmetry.", "known_error": "On about 4×4×4 k-points the main method (PBEsol, or RPBE in Fe, Co and Ni) missed 63 measured volumes of solutes and vacancies in elemental metals by just over 25% of their mean size on average, with every clear sign right, which narrowly fails a mark that was set beforehand. It was worst in iron and for both vacancies that were checked, whose contractions came out about twice the measured ones. No compound was checked. The series' departures from straight lines depend on the k-mesh, and are unsure.", "definitions": "Strain and stress are positive in tension. The conventional cell's a lies along x and its b in the plane of x and y, and tensors are listed as xx, yy, zz, yz, xz and xy. The elastic dipole is minus the formation energy's slope in the strain, with the atoms' chemical potentials fixed. The relaxation volume is that energy's slope in the pressure, where 1 Å³ is 6.24 meV/GPa. It's the crystal's change of volume at a fixed number of sites. An atom's listed neighbours are only its nearest, and may leave out bonds that are over about a tenth longer. Under biaxial strain the crystal is a film on the named plane with a free face, and under uniaxial stress a bar along the named direction with free sides, both by linear elasticity.", "notes": [], "host_crystal": {"space_group": "Fm-3m", "a_b_c_Å": {"PBEsol": [4.293, 4.293, 4.293], "r²SCAN": [4.327, 4.327, 4.327], "RPBE": [4.359, 4.359, 4.359]}, "volume_per_atom_Å3": {"PBEsol": 9.89, "r²SCAN": 10.13, "RPBE": 10.36}, "bulk_modulus_GPa": {"PBEsol": 268, "r²SCAN": 263, "RPBE": 238}, "elastic_constants_in_PBEsol_GPa": {"C11": 556, "C12": 124, "C44": 173}}, "structure_in_PBEsol": {"point_group_within_0.04_Å": "m-3m", "in_words": "One Si has 6 Ti at 2.32 Å, and lies on a site of C, which in the perfect crystal has 6 neighbours at a mean 2.15 Å.", "nearest_atoms_Å": ["Si 0.00 0.00 0.00", "Ti -2.32 0.00 0.00", "Ti 0.00 0.00 -2.32", "Ti 0.00 2.32 0.00", "Ti 0.00 -2.32 0.00", "Ti 0.00 0.00 2.32", "Ti 2.32 0.00 0.00"]}, "Bader_charges_and_volumes_in_PBEsol": "Si -0.68 e and 15.0 Å³; the perfect host's C -1.66 e and 11.8 Å³; the perfect host's Ti +1.66 e and 8.0 Å³", "elastic_dipole_eV": {"PBEsol": [17.7, 17.7, 17.7, 0.0, 0.0, 0.0], "r²SCAN": [18.0, 18.0, 18.0, 0.0, 0.0, 0.0], "RPBE": [17.1, 17.1, 17.1, 0.0, 0.0, 0.0]}, "relaxation_volume_Å3": {"PBEsol": 10.6, "r²SCAN": 11.0, "RPBE": 11.5}, "slopes_of_the_formation_energy": {"meV_per_%_of_biaxial_strain": {"(0 0 1)": {"PBEsol": -274, "r²SCAN": -272, "RPBE": -258}}, "meV_per_%_of_strain_under_uniaxial_stress": {"[1 0 0]": {"PBEsol": -112, "r²SCAN": -109, "RPBE": -103}}}, "agreement_of_the_methods": "Each of the defect's volumes and slopes has 3 methods. Of the 3 that aren't close to zero, they agree on every sign, and their range is a median 8% of the largest size.", "series_in_PBEsol": {"hydrostatic_pressure": {"volume_change_%": [-1.5, 0.0, 1.5], "pressure_GPa": [4.15, 0.0, -3.89], "defect": {"change_in_formation_energy_meV": [268, 0, -262], "mean_distance_from_Si_to_its_6_nearest_Ti_Å": [2.303, 2.316, 2.329]}}, "biaxial_strain_on_(0 0 1)": {"strain_%": [-2.0, -1.0, 0.0, 1.0, 2.0], "stress_GPa": [-14.02, -6.61, 0.0, 5.9, 11.16], "volume_change_per_unit_strain": 1.55, "defect": {"change_in_formation_energy_meV": [586, 284, 0, -265, -514], "mean_distance_from_Si_to_its_6_nearest_Ti_Å": [2.289, 2.302, 2.316, 2.33, 2.343]}}, "uniaxial_stress_along_[1 0 0]": {"strain_%": [-1.0, 0.0, 1.0], "stress_GPa": [-5.38, 0.0, 4.84], "volume_change_per_unit_strain": 0.64, "defect": {"change_in_formation_energy_meV": [117, 0, -108], "mean_distance_from_Si_to_its_6_nearest_Ti_Å": [2.31, 2.316, 2.321]}}}, "run_times": ["PBEsol relaxation, in the DFT code (128 atoms): 49 s on 32 vCPUs (AMD EPYC 9755).", "PBEsol relaxation and search for lower states of the perfect supercell, in the DFT code (128 atoms): 54 s on 32 vCPUs (AMD EPYC).", "PBEsol relaxation and search for lower states, in the DFT code (128 atoms): 348 s on 32 vCPUs (AMD EPYC 9755).", "PBEsol relaxations and searches for lower states under strain of the perfect supercell, in the DFT code, 3 runs (128 atoms): 163 to 793 s each on 32 vCPUs (AMD EPYC).", "PBEsol relaxations and searches for lower states under strain, in the DFT code, 3 runs (128 atoms): 759 to 2,228 s each on 32 vCPUs (Intel Xeon).", "r²SCAN relaxation and search for lower states of the perfect supercell, in the DFT code (128 atoms): 128 s on 32 vCPUs (AMD EPYC).", "r²SCAN relaxation and search for lower states, in the DFT code (128 atoms): 419 s on 32 vCPUs (AMD EPYC).", "RPBE relaxation and search for lower states of the perfect supercell, in the DFT code (128 atoms): 79 s on 32 vCPUs (AMD EPYC).", "RPBE relaxation and search for lower states, in the DFT code (128 atoms): 732 s on 32 vCPUs (Intel Xeon)."]}